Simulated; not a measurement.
{"formula": "Eu6NpO12", "space_group": "R-3", "property": "Bader charges", "method": {"name": "r²SCAN, with Bader's analysis of the density", "program": "our DFT code", "known_error": "In our tests on over 100 crystals, our DFT code's and VASP's mean charges of an element differed by 0.01 e in the median, and by about 0.3 e at most, in perchlorates, where our DFT code's match a calculation with all the electrons."}, "notes": ["Sites are numbered by element in the order of the structure's list, and are given only where an element's atoms differ by 0.05 e or more.", "A Bader charge is not an oxidation state: in a salt it's usually smaller, and in an alloy it also counts how the atoms share the space.", "Our own script averages the atoms' charges, and gives any maximum of the density on a bond between two like atoms of a non-metal or metalloid to those atoms.", "The values leave out spin–orbit coupling.", "The remaining notes are on the crystal's structure and ground state.", "r²SCAN puts Eu's filled 4f levels too high, which narrows the gap of a compound of divalent Eu or closes it, and its volume can be 5% too small. It also binds trivalent Eu too weakly, by about 0.6 eV for each Eu atom beyond its usual error, in our test against measurement.", "A partly filled 5f shell has several states in r²SCAN, and a calculation can end in one that is up to 0.1 eV per atom above the lowest, with another gap and another ranking of the magnetic orders.", "The ground state's moments on neptunium are the spins alone, without the orbital moments that spin–orbit coupling brings. The real moments on neptunium, and their order, may be quite different, or they may vanish.", "r²SCAN puts the filled 5f levels of neptunium too high and the empty ones too low, so the real gap may be much wider than r²SCAN's, as it was by 1.5 to 2 eV in our tests of three dioxides.", "r²SCAN can choose the wrong magnetic order, or give one to a crystal that really has none."], "caution": "The crystal's structure or ground state is in some doubt; see the notes after the results.", "values": {"mean_charges_e": {"Eu": 2.06, "Np": 2.78, "O": -1.26}, "charges_of_unlike_sites_e": {"O1": -1.31, "O2": -1.21}, "mean_basin_volumes_Å3": {"Eu": 15.4, "Np": 14.3, "O": 14.5}}, "structure": {"cell": {"a": 10.058, "c": 9.621}, "sites": [["Eu", "18f", 0.0437, 0.2544, 0.6475], ["Np", "3a", 0, 0, 0], ["O", "18f", 0.0319, 0.2242, 0.4003], ["O", "18f", 0.0421, 0.1945, 0.8906]], "relaxed_in": "r²SCAN", "starting_structure": "a guess, made by putting other elements into another crystal's structure, and relaxing or resizing it with learned potentials"}, "ground_state": {"method": "r²SCAN", "program": "our DFT code", "energy_above_hull_meV_per_atom": 0, "magnetic_order": "ferromagnetic", "kind_of_order_is_decided_in_this_method": false}, "notes_on_the_results": {"notes": ["The remaining notes are on the crystal's structure and ground state.", "Its Eu has a moment of about 6 μB, which marks it as trivalent, or nearly so. The real trivalent ion has no moment in its ground state, since its orbital moment, which is left out here, cancels its spin. r²SCAN also puts its one empty majority-spin 4f level at or just above the Fermi level, which closes any real gap or makes it far too narrow.", "The magnetic order is undecided, since the lowest states are too close to rank with confidence."]}, "run_times": {"this_property": ["Our DFT code, r²SCAN single point with Bader charges (19 atoms, 160 k-points, spin-polarised): 1.7 min on 16 vCPUs (Intel Xeon)."]}}